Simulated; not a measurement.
{"formula": "NbPt12Al3", "space_group": "P4/mmm", "property": "relaxed structure and formation energy", "method": {"name": "r²SCAN", "program": "our DFT code", "known_error": "On alloys and other crystals with few anions or none in our tests, it missed measured formation enthalpies by 0.05 eV per atom and volumes by 1.5% on average. Its competing phases and elements may have used any of our builds. Put on one zero, their energies agreed within 0.13 meV per atom in nine of ten, but about one magnetic run in fifty ended in another state."}, "notes": ["A learned potential took the relaxation's first steps, and DFT finished it. No distortion of lower symmetry was looked for, except any that an order of spins or orbitals brings, so the crystal may be unstable against one.", "The values with spin–orbit coupling rest on a further run, with no atom moved. All the others leave it out. In our tests on six compounds, our DFT code and VASP differed by 0.01 eV per atom on average in the coupling's effect on the formation energy.", "The hull is built from a list of measured and predicted phases of these elements, in the same method. Most of those were relaxed by a learned potential and then loosely by DFT, which in a few left the potential's cell as it was.", "In our tests the cohesive energies of 22 transition metals missed by 0.4 eV per atom on average, and a compound carries its elements' errors in proportion.", "The states at the Fermi level are averaged over about 0.1 eV.", "A label such as Pt1 counts that element's sites, in the structure's order.", "The formation energy is relative to bcc Nb, fcc Pt and fcc Al.", "Our list of phases has no other structure of this formula, so none was compared."], "structure": {"cell": {"a": 3.917, "c": 15.612}, "sites": [["Nb", "1a", 0, 0, 0], ["Pt", "1c", 0.5, 0.5, 0], ["Pt", "1d", 0.5, 0.5, 0.5], ["Pt", "2h", 0.5, 0.5, 0.2508], ["Pt", "4i", 0, 0.5, 0.1257], ["Pt", "4i", 0, 0.5, 0.3763], ["Al", "1b", 0, 0, 0.5], ["Al", "2g", 0, 0, 0.259]], "relaxed_in": "r²SCAN", "before_relaxation": {"source": "a calculated one from the Alexandria database", "space_group": "P4/mmm", "cell": {"a": 3.949, "c": 15.725}, "sites": [["Nb", "1a", 0, 0, 0], ["Pt", "1c", 0.5, 0.5, 0], ["Pt", "1d", 0.5, 0.5, 0.5], ["Pt", "2h", 0.5, 0.5, 0.251], ["Pt", "4i", 0, 0.5, 0.1258], ["Pt", "4i", 0, 0.5, 0.3764], ["Al", "1b", 0, 0, 0.5], ["Al", "2g", 0, 0, 0.259]]}}, "values": {"formation_energy_eV_per_atom": -0.737, "energy_above_hull_meV_per_atom": 2, "cohesive_energy_eV_per_atom": 6.07, "band_gap_eV": 0.0, "states_at_fermi_level_per_eV_per_atom": 0.45, "unenhanced_sommerfeld_coefficient_mJ_per_K2_per_mol_of_atoms": 1.07, "density_g_per_cm3": 17.43, "volume_Å3_per_atom": 14.97, "magnetic_order": "none", "formation_energy_with_spin_orbit_eV_per_atom": -0.712, "band_gap_with_spin_orbit_eV": 0.0, "states_at_fermi_level_with_spin_orbit_per_eV_per_atom": 0.43, "dimensions_of_bonding": 3, "is_polar": false, "nearest_neighbours_Å": {"Pt–Al": 2.68, "Pt–Pt": 2.75, "Nb–Pt": 2.77}, "neighbours": {"Nb": "12 Pt at 2.77 Å [cuboctahedron]", "Pt1": "4 Nb at 2.77 Å and 8 Pt at 2.77 Å [cuboctahedron]", "Pt2 and Pt3": "8 Pt at 2.75 to 2.77 Å and 4 Al at 2.77 Å [cuboctahedron]", "Pt4": "8 Pt at 2.77 Å, 2 Nb at 2.77 Å and 2 Al at 2.86 Å [cuboctahedron]", "Pt5": "4 Al (2 at 2.68 and 2 at 2.75 Å) and 8 Pt (2 at 2.75 and 6 at 2.77 Å) [cuboctahedron]", "Al1 and Al2": "12 Pt at 2.68 to 2.86 Å [cuboctahedron]"}, "shortest_distances_of_other_pairs_Å": {"Al–Al": 3.76, "Nb–Nb": 3.92}, "lowest_mixture_of_other_formulas": [{"formula": "NbPt9Al2", "space_group": "P4/mmm", "share_of_atoms": 0.75, "formation_energy_eV_per_atom": -0.74, "structure_is_by_analogy": true}, {"formula": "Pt3Al", "space_group": "P4/mbm", "share_of_atoms": 0.25, "formation_energy_eV_per_atom": -0.736, "structure_is_from": "the Materials Project"}], "energy_above_that_mixture_meV_per_atom": 2}, "notes_on_the_results": {"notes": ["The relaxed crystal is itself among the listed phases, one from Alexandria.", "No lower state came from starting with parallel or opposed spins."]}, "run_times": {"relaxation_and_ground_state": ["The learned potential PET-MAD, first guess at the structure, which DFT may not use (16 atoms): 13 s on 4 vCPUs (AMD EPYC).", "Our DFT code, r²SCAN single point, 3 runs (16 atoms): from 20 s (196 k-points, light settings) to 29 s (243 k-points, light settings) on 4 vCPUs (Intel Xeon), summing to 75 s.", "Our DFT code, r²SCAN single point, 10 runs: from 8 s (16 atoms, 243 k-points, spin-polarised, light settings) to 20 s (32 atoms, 98 k-points, spin-polarised, light settings) on 16 vCPUs, summing to 2.2 min.", "Our DFT code, r²SCAN relaxation (16 atoms, 196 k-points, 5 steps): 11 s on 16 vCPUs (AMD EPYC).", "Our DFT code, r²SCAN single point with band energies (16 atoms, 196 k-points, bands at 111 k-points): 12 s on 16 vCPUs (AMD EPYC).", "Our DFT code, r²SCAN single point with density of states (16 atoms, 98 k-points, 784-point k-mesh for the density of states): 14 s on 16 vCPUs (AMD EPYC).", "Our DFT code, r²SCAN+SOC single point with density of states (16 atoms, 98 k-points, 784-point k-mesh for the density of states): 34 s on 16 vCPUs (AMD EPYC).", "Together these used 60 vCPU-minutes."]}}